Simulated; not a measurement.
{"formula": "HfZr3O8", "space_group": "P1", "property": "point defect", "of": {"defect": "Nb on Zr's site", "site": ["Zr", "1a", 0.534, 0.9992, 0.501]}, "method": {"name": "DD-RSH-CAM supercell at one k-point, with the atoms relaxed from where r²SCAN left them after a search in PBEsol, and corrected for its size, with r²SCAN's changes of energy in a larger supercell of 192 atoms", "program": "VASP 6.6.1, with our DFT code for the band gap and the permittivities, and pydefect 0.10.1 for the correction", "known_error": "Seventeen donors' levels were 0.19 eV from measured ones on average, but the six deeper than 0.1 eV were 0.4 off and the worst 1.7; those tests had no larger supercell and no relaxation in the hybrid."}, "notes": ["Where Nb has a partly filled d or f shell, its levels are less sure, since its starting structures and spins are r²SCAN's, and a hybrid too can misplace such a shell.", "Each charge's spin was chosen in PBEsol, at a k-point that splits degenerate levels, so a higher one may be the true one. Only the nearest neighbours are listed, so longer bonds may be left out. An element's sites are numbered in the order in which the structure lists them.", "The remaining notes are on the crystal's structure and ground state.", "The gap in r²SCAN is typically 20 to 30% too narrow, by our tests."], "values": {"host_band_gap_eV": 6.55, "stable_charges": [1, 0, -1], "transition_levels": [{"charges": "+1/0", "above_valence_band_eV": 4.16, "below_conduction_band_eV": 2.39}, {"charges": "0/-1", "above_valence_band_eV": 4.71, "below_conduction_band_eV": 1.84}], "capture_of_a_carrier": {"charge_before": 0, "captures": "hole", "zero_phonon_line_eV": 4.16, "relaxation_energy_eV": 1.09, "mean_phonon_energy_meV": 77, "huang_rhys_factor": 14.2, "classical_barrier_to_nonradiative_capture_eV": 2.18, "emission_peak_if_radiative_eV": 3.07, "emission_width_at_300_K_eV": 0.72}}, "structure": {"cell": {"a": 5.062, "b": 5.088, "c": 5.276, "alpha": 89.92, "beta": 89.98, "gamma": 89.85}, "sites": [["Hf", "1a", 0, 0, 0], ["Zr", "1a", 0.0015, 0.4996, 0.5627], ["Zr", "1a", 0.534, 0.9992, 0.501], ["Zr", "1a", 0.5339, 0.4999, 0.0624], ["O", "1a", 0.1996, 0.8585, 0.6688], ["O", "1a", 0.2, 0.3551, 0.8999], ["O", "1a", 0.3337, 0.8597, 0.1672], ["O", "1a", 0.3392, 0.361, 0.4006], ["O", "1a", 0.732, 0.7508, 0.8025], ["O", "1a", 0.7329, 0.2495, 0.7626], ["O", "1a", 0.8059, 0.7519, 0.3005], ["O", "1a", 0.807, 0.2502, 0.261]], "relaxed_in": "r²SCAN", "starting_structure": "an ordered model of a disordered alloy, made by putting other elements into a structure from the Materials Project or the Crystallography Open Database and relaxing it with the learned potential PET-OMat"}, "ground_state": {"method": "r²SCAN", "program": "our DFT code", "energy_above_hull_meV_per_atom": 18, "magnetic_order": "none"}, "notes_on_the_results": {"notes": ["Charges from +1 to −1 were calculated, in a supercell of 96 atoms whose images lie 10.6 Å apart. There, at one mean-value k-point, away from Γ, VASP relaxed 55 defect structures with PBEsol, and then, with r²SCAN, the best at each charge that the defect held. A relaxation stops, often at its first step in the second functional, once it is predicted to gain under 4 meV more in the first or 8 meV in the second, and that gain is counted. One that runs out of steps may have up to 50 meV left. The size correction (after Kumagai and Oba) uses a static permittivity of 21 to 27 by axis. Each of three sites of Zr had its own search through the charges. The numbers here are for the site Zr2, on which the defect costs least in r²SCAN, to within 0.05 eV, at a charge of 0.", "VASP then relaxed the perfect cell and three of the defect's structures in DD-RSH-CAM, on the same lattice. The perfect cell's atoms moved by up to 0.05 Å, which gained 0.18 eV, and the defect's structures were given the same moves beforehand. The valence-band top is the perfect cell's highest level, moved by r²SCAN's step from its k-point to the true top. The gap of 6.55 eV is DD-RSH-CAM's by our DFT code on r²SCAN's structure, plus the 0.06 eV by which relaxing widened it at the cell's k-point. These values leave out spin–orbit coupling, which hardly changes the ground state's gap. DD-RSH-CAM's share of exact exchange falls from 100% at short range to 20% at long range, which is the inverse of the crystal's electronic permittivity, and is half way between at 0.3 Å. Where a band edge is made of d levels whose shell isn't full, DD-RSH-CAM's gap can be far too wide: by 1 to 3 eV in the monoxides from MnO to NiO (Liu et al., 2020, J. Phys.: Condens. Matter 32, 015502). In our tests it is 0.7 eV too wide in TiO₂, whose shell is empty, and in LiCoO₂, whose cobalt has no moment, it is 6.5 eV where HSE06 gives 4.2.", "With r²SCAN, VASP also relaxed the states that are stable or nearly so in a larger supercell, of 192 atoms whose images lie 14.3 Å apart, and corrected them likewise. That changed their energies by 0.00 eV at +1, 0.00 eV at 0 and +0.01 eV at −1. DD-RSH-CAM wasn't run in that cell, and its energies at those charges are given the same changes.", "As the Fermi level rises through the gap, the defect's charge goes from +1 to 0, then −1. (+1/0) lies 4.16 eV above the valence-band top and 2.39 eV below the conduction-band bottom. (0/−1) lies 4.71 eV above the valence-band top and 1.84 eV below the conduction-band bottom.", "Counting from the valence-band top, the study from r²SCAN's energies, in HSE06's gap of 5.5 eV, has (+1/0) at 3.80 eV; (0/−1) at 4.23 eV. That puts (+1/0) 1.74 eV and (0/−1) 1.31 eV below HSE06's conduction-band bottom.", "At a charge of +1, it has 7 O at 1.91 to 2.26 Å, where Zr had 7 O at 2.04 to 2.31 Å. At a charge of 0, with one unpaired electron and 92% of the atoms' spin on one Nb, it has 7 O at 2.05 to 2.32 Å, where Zr had 7 O at 2.04 to 2.31 Å. At a charge of −1, with two unpaired electrons and 93% of the atoms' spin on one Nb, it has 7 O at 2.14 to 2.37 Å, where Zr had 7 O at 2.04 to 2.31 Å.", "The defect's own relaxation in DD-RSH-CAM gained 0.01 eV at +1, 0.01 eV at 0 and 0.02 eV at −1.", "At a charge of 0 the defect can capture a hole from the valence-band top, which frees 4.16 eV. The atoms then move, by 1.6 amu^½ Å in mass-weighted distance, and give 1.09 eV to phonons, so the emission peaks at 3.07 eV. Of that relaxation, 0.35 eV is the correction for the cell's size, mostly for the ions' polarisation beyond it. The motion and its forces are only those within the cell. By the forces that set off that motion, the phonons' mean energy is 77 meV, and so the Huang–Rhys factor is 14. That makes the band 0.68 eV wide at half its height in the cold, and 0.72 eV at 300 K. The two states' parabolas cross 2.2 eV up, which is the classical barrier to capture without light. Any error in DD-RSH-CAM's gap passes into these energies. Stiff modes rule the phonons' mean energy, so the Huang–Rhys factor is a lower bound. This hybrid's light wasn't checked against measurement.", "The levels on the other sites are only for information, and are from r²SCAN's energies in the first supercell, counted from HSE06's valence-band top. On Zr3 it costs as much in mid-gap, and has (+1/0) at 3.82 eV; (0/−1) at 4.21 eV. On Zr1 it costs 0.01 eV more in mid-gap, and has (+1/0) at 3.80 eV; (0/−1) at 4.21 eV."]}, "run_times": {"this_property": ["Our DFT code, r²SCAN DFPT permittivity and Born charges with their ground state (12 atoms, 72 k-points, further k-points of its own for the field's response): 3 s on one H100 GPU.", "Our DFT code, RPA@r²SCAN dielectric matrix at one q-point with its ground state (12 atoms, 4 k-points, 1,220 empty bands, 150 eV screening cutoff): 15 s on 16 vCPUs (AMD EPYC).", "Our DFT code, DD-RSH-CAM single point (12 atoms, 36 k-points): 28 s on 16 vCPUs (AMD EPYC 9R45).", "Our DFT code, DD-RSH-CAM's screened stand-in single point with band energies (12 atoms, 36 k-points, bands at 8 k-points): 79 s on 16 vCPUs (AMD EPYC).", "Our DFT code, r²SCAN single point (12 atoms, 72 k-points): 7 s on 4 vCPUs (AMD EPYC 9R45).", "Our DFT code, HSE06 single point with band energies (12 atoms, 36 k-points, bands at 8 k-points): 76 s on 16 vCPUs (AMD EPYC).", "Our DFT code, r²SCAN single point with band energies (12 atoms, 128 k-points, bands at 4 k-points): 14 s on 4 vCPUs (Intel Xeon 6975P-C).", "Our DFT code, r²SCAN DFPT Γ-point phonons, permittivity and Born charges with their ground state (12 atoms, 72 k-points, further k-points of its own for the field's response): 3.4 min on 4 vCPUs (Intel Xeon Platinum 8259CL).", "pydefect, finite-size charge corrections, 61 runs: 1 to 4 s each on 4 vCPUs, summing to 2.3 min.", "Its runs, timed or not, include those on the perfect crystal, and the semilocal search for the defect's structures."]}}